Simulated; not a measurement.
{"step": "Mo(NH3)P(PF3)4* → Mo(NH3)P(PF3)3* + PF3*", "face": "β-Mo₂N(001)", "about": "Part of a network of reactions for the thermal atomic layer deposition of Mo2N on itself. The slab was cut from the crystal at rev-vdW-DF2's lattice (a = 4.244, c = 7.987 Å), and is 10.3 Å thick, with its lowest 67% of atoms held and Mo and N outermost. In rev-vdW-DF2 it had the lowest surface energy of 12 endings with the film's own formula, of 8 low-index faces that aren't polar, each in its smallest cell. In rev-vdW-DF2's tests of this slab with Cl, CO and an adatom, a finer k-mesh than the energies' moved an energy of adsorption by up to 0.03 eV (1.3%), a wider cell (where the site was the same) by 0.01 eV (0.4%), and more held layers by 0.01 eV (0.6%), where the percentages are of those energies' mean size. In rev-vdW-DF2 3.5% of the bulk crystal's phonon modes are imaginary, down to 125i cm⁻¹, so it may distort, though this slab didn't. By that functional's static energies this ending would take up more N wherever the film is stable, so a lone fragment here binds to a face that would probably be partly covered. Vibrations are taken on a rigid slab, so by the reduced mass the stretch of a bond to one of its N, other than H's, can be a quarter or more too low. The film is taken to be this form of the crystal, though it may grow in another, or be amorphous.", "method": "Plane-wave PAW DFT in our DFT code. rev-vdW-DF2 made the structures and vibrations, from starts that learned potentials proposed, and r²SCAN+rVV10, optB88-vdW and RPBE are single points on those structures. optB88-vdW is close kin to rev-vdW-DF2, so their agreement shows little, and RPBE has no dispersion, so it binds large fragments too weakly. A star marks what is adsorbed. Each fragment is alone in its cell on a clean face, where a film that grows is crowded and rough. Energies are electronic, with no zero-point energy unless they say so. The slab is Mo108N54, with its lowest 108 atoms held, in a cell of 1.62 nm² by 30 Å, with a dipole correction. Its k-mesh is 2×2 shifted for structures and 2×2 shifted for energies, which are extrapolated from a Gaussian smearing of 0.2 eV. Each energy had a search for lower electronic states. rev-vdW-DF2's also tested for a magnet, and the other methods have spin only where it found one. Wavenumbers are with the slab held still, so by the reduced mass the stretch of a bond to one of its atoms is too low, by up to about half where that atom is much the lighter. Reactants and products are each at their lowest found, and apart, from runs that aren't among those timed here. Atoms count as bonded within 1.22 times the sum of their covalent radii plus 0.1 Å, and hollows of different stacking aren't told apart.", "search": "The learned potential PET-MAD began 18 scans and 40 guesses with the bonds half made, and refined the lowest, which it also tried at 24 other places. Another learned potential climbed from 32 copies of the lowest tops. DFT tried 3 of the lowest paths, and a lower one may exist. Moves between sites and conformers are taken to be faster than the step. One calculator jumped between all these structures, which is the likely cause of any warning on its trajectory's energy.", "known_errors": ["Against 15 barriers of small molecules on Ru, Rh, Ir and NiAl, derived from measurements (three are those of functionals that match molecular beams, one of them RPBE), the mean absolute error was 0.41 eV (46% of the mean size) in rev-vdW-DF2, 0.50 (55%) in r²SCAN+rVV10, 0.35 (39%) in optB88-vdW and 0.16 (18%) in RPBE. On average rev-vdW-DF2 put the 7 from the gas 0.56 eV (77%) too low, the 5 splittings on the surface 0.29 eV (31%) too low and the 3 recombinations 0.28 eV (22%) too high. In rev-vdW-DF2, 29 differences between them of over 0.2 eV (0.87 on average) were 58% off, and 86% had the right sign. So rev-vdW-DF2 missed our pass mark (0.2 eV and 25%, with differences under 50% off and 85% right in sign). RPBE met it. Trends between faces are barely tested. No measured case had a halogen, a precursor or a large ligand, or was on Mo or a silicide.", "In all 26 whole reactions that were checked against tabulated enthalpies (of metal halides, carbonyls and RuO₄), all four methods put the way from the gaseous precursor to the film too far uphill, by a mean 1.6 to 1.9 eV a molecule (47% to 57% of the mean size). Their spread doesn't show this error, and how it's shared among the steps is unknown.", "A random 162 steps were searched again on PET-MAD alone, about three times as hard and from another seed. In rev-vdW-DF2 its top was over 0.1 eV lower (about 14% of a typical barrier) in 24, and that much higher in 11. Only 10 of the lower ones were converged saddles that lead to the products, and those were at most 0.5 eV lower.", "As a test of the program alone, VASP made r²SCAN+rVV10 single points on the same structures for 1099 steps of smaller fragments without spin. Its barriers differed from our DFT code's by a mean 0.004 eV (0.6% of their mean size), and by at most 0.03."], "outcome": "The top is a saddle that was converged on DFT's forces, with a negative curvature along its mode. DFT relaxations from its two sides gave the structures before and after it. Those could stop at 0.05 eV/Å, so either may be a shelf and no true minimum.", "top_above_the_reactants_eV": {"rev-vdW-DF2": 0.86, "r²SCAN+rVV10": 0.99, "optB88-vdW": 0.8, "RPBE": 0.77, "range": "0.22 eV, 26% of their mean size (0.19 eV without RPBE)"}, "reaction_energy_eV": {"rev-vdW-DF2": -0.89, "r²SCAN+rVV10": -0.93, "optB88-vdW": -0.77, "RPBE": -0.44, "range": "0.49 eV, 65% of their mean size (0.16 eV without RPBE)", "signs": "agree"}, "rates": {"about": "By transition-state theory, at kT/h over the highest in free energy of the top and the two sides, with no tunnelling, diffusion or count of equivalent paths. Where two fragments meet, a constant is per site, and is to be multiplied by both coverages. The adsorbate's atoms vibrate harmonically on a rigid slab, with imaginary modes and those under 50 cm⁻¹ raised to that, which understates the entropy of what is loosely bound.", "°C": [200, 300, 400], "forward": {"rev-vdW-DF2_zero_point_change_to_the_top_eV": -0.06, "rev-vdW-DF2_prefactor_over_the_top_at_300_°C_per_s": "5.7e+13", "log10_rate_constant_per_s": {"rev-vdW-DF2": [5.2, 6.7, 7.8], "r²SCAN+rVV10": [3.8, 5.6, 6.8], "optB88-vdW": [5.8, 7.3, 8.3], "RPBE": [6.1, 7.5, 8.5], "range": [2.3, 1.9, 1.7], "range_without_RPBE": [2.0, 1.7, 1.5]}}, "backward": {"rev-vdW-DF2_zero_point_change_to_the_top_eV": -0.01, "rev-vdW-DF2_prefactor_over_the_top_at_300_°C_per_s": "2.0e+13", "log10_rate_constant_per_s": {"rev-vdW-DF2": [-5.3, -2.0, 0.3], "r²SCAN+rVV10": [-7.1, -3.5, -1.0], "optB88-vdW": [-3.4, -0.4, 1.6], "RPBE": [0.4, 2.7, 4.3], "range": [7.5, 6.2, 5.3], "range_without_RPBE": [3.7, 3.1, 2.6]}}}, "in_rev-vdW-DF2": {"apart": {"Mo(NH3)P(PF3)4*": "F to 1 Mo (×2); P to 4 Mo", "Mo(NH3)P(PF3)3*": "Mo to 3 Mo and 1 N; F to 1 Mo (×2); P to 4 Mo", "PF3*": "F to 1 Mo; P to 2 Mo"}, "along_the_path": {"before": {"eV_against_the_top_on_the_structures_mesh": -0.85, "parting_Mo1–P7_Å": 2.35, "bonded": "F to 1 Mo (×2); P to 4 Mo"}, "top": {"eV_against_the_top_on_the_structures_mesh": 0.0, "parting_Mo1–P7_Å": 3.4, "bonded": "Mo to 1 Mo; F to 1 Mo (×2); P to 4 Mo"}, "after": {"eV_against_the_top_on_the_structures_mesh": -0.25, "parting_Mo1–P7_Å": 5.24, "bonded": "Mo to 1 Mo; F to 1 Mo (×3); P to 4 Mo"}}, "at_the_top": {"bonds_to_the_slab_Å": {"Mo1–Mo(s)": [3.36], "F2–Mo(s)": [2.25], "F17–Mo(s)": [2.27], "P22–Mo(s)": [2.48, 2.5, 2.52, 2.63]}, "own_bonds_Å": {"Mo1–P3": 2.24, "F2–P3": 1.71, "P3–F4": 1.65, "P3–F5": 1.59, "F6–P7": 1.6, "P7–F8": 1.59, "P7–F9": 1.59, "Mo1–P11": 2.29, "F10–P11": 1.6, "P11–F12": 1.58, "P11–F13": 1.61, "Mo1–P15": 2.23, "F14–P15": 1.61, "P15–F16": 1.6, "P15–F17": 1.71, "Mo1–N18": 2.32, "Mo1–P22": 2.56}, "bader_charge_e": -1.36, "bader_charges_e": {"Mo1": 0.75, "F2": -0.8, "P3": 1.88, "F4": -0.81, "F5": -0.79, "F6": -0.81, "P7": 2.33, "F8": -0.8, "F9": -0.78, "F10": -0.8, "P11": 2.17, "F12": -0.79, "F13": -0.8, "F14": -0.82, "P15": 1.93, "F16": -0.79, "F17": -0.8, "N18": -1.04, "P22": -0.9}, "work_function_eV": {"clean": 4.16, "with_it": 4.62}, "d_band_centre_of_the_bonded_atoms_when_clean_eV": -0.33, "largest_move_of_a_slab_atom_Å": 0.15, "wavenumbers_cm-1": "66i 19 25 27 34 39 44 52 61 66 72 78 81 89 106 111 125 148 154 157 168 196 211 219 223 225 236 257 266 292 299 309 318 323 328 329 345 354 364 373 386 399 445 482 485 490 500 515 596 625 639 723 750 763 776 781 784 788 801 846 1207 1586 1595 3269 3380 3430", "structure_Å": "Mo1 0.00 0.00 3.08; F2 2.28 2.34 1.97; P3 0.87 2.06 2.90; F4 0.17 3.42 2.28; F5 1.51 2.86 4.12; F6 -2.84 2.80 3.10; P7 -2.91 1.49 4.02; F8 -4.29 0.92 3.46; F9 -3.48 2.20 5.32; F10 -0.63 1.01 6.26; P11 0.32 0.11 5.34; F12 1.68 0.58 5.99; F13 0.15 -1.23 6.20; F14 3.40 -0.13 2.43; P15 2.06 -0.84 2.96; F16 2.80 -1.52 4.21; F17 2.33 -2.25 2.04; N18 -0.85 -2.14 3.36; H19 -0.47 -2.63 4.18; H20 -0.64 -2.71 2.53; H21 -1.87 -2.14 3.45; P22 -1.77 -0.11 1.23; Mo(s) 0.20 -0.14 -0.28; Mo(s) 2.42 2.02 -0.25; Mo(s) 2.39 -2.26 -0.24; Mo(s) -3.93 -0.14 -0.28; Mo(s) -1.94 1.89 -0.24; Mo(s) -1.93 -2.17 -0.23"}}, "notes": ["Whatever has over nine atoms other than H is in a wider cell than the rest. Each energy is taken against its own cell's clean slab."], "run_times": ["a search for a fragment's poses with the learned potential PET-MAD (184 atoms): 2,715 s on 16 vCPUs (Intel Xeon).", "a search for a step's saddles with the learned potential PET-MAD (184 atoms): 5,166 s on 16 vCPUs (AMD EPYC).", "rev-vdW-DF2 search for a saddle and its ends in our DFT code, with the learned potential PET-MAD choosing the steps, 2 runs (184 atoms): 2,095 to 6,349 s each on 16 vCPUs (AMD EPYC, Intel Xeon).", "rev-vdW-DF2 relaxation of a slab in our DFT code (162 atoms): 446 s on 16 vCPUs (Intel Xeon).", "rev-vdW-DF2 single point on a slab in our DFT code, with a search for lower electronic states, 3 runs (162 to 184 atoms): 199 to 1,362 s each on 16 vCPUs (AMD EPYC, Intel Xeon).", "r²SCAN+rVV10 single point on a slab in our DFT code, with a search for lower electronic states, 2 runs (162 to 184 atoms): 460 to 519 s each on 16 vCPUs (AMD EPYC, Intel Xeon).", "optB88-vdW single point on a slab in our DFT code, with a search for lower electronic states, 2 runs (162 to 184 atoms): 121 to 123 s each on 16 vCPUs (AMD EPYC).", "RPBE single point on a slab in our DFT code, with a search for lower electronic states, 2 runs (162 to 184 atoms): 101 to 147 s each on 16 vCPUs (Intel Xeon).", "searches for saddles and their ends with a learned potential, and not DFT (184 atoms): 61 s on one shared H100.", "rev-vdW-DF2 force constants of an adsorbate by finite differences in our DFT code, 4 runs (184 atoms): 2,612 to 6,803 s each on 16 vCPUs (Intel Xeon)."]}